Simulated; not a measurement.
{"formula": "In(TeO3)Br", "space_group": "P2_1/c", "property": "Bader charges", "method": {"name": "r²SCAN+rVV10, with Bader's analysis of the density", "program": "our DFT code", "known_error": "In our tests on over 100 crystals, our DFT code's and VASP's mean charges of an element differed by 0.01 e in the median, and by about 0.3 e at most, in perchlorates, where our DFT code's match a calculation with all the electrons."}, "notes": ["A Bader charge is not an oxidation state: in a salt it's usually smaller, and in an alloy it also counts how the atoms share the space.", "Our own script averages the atoms' charges, and gives any maximum of the density on a bond between two like atoms of a non-metal or metalloid to those atoms.", "The values leave out spin–orbit coupling.", "The remaining notes are on the crystal's structure and ground state.", "The gap in r²SCAN+rVV10 is typically 20 to 30% too narrow, by our tests."], "structure": {"cell": {"a": 8.557, "b": 6.874, "c": 7.219, "beta": 103.05}, "sites": [["In", "4e", 0.1714, 0.2496, 0.2963], ["Te", "4e", 0.196, 0.7281, 0.5526], ["Br", "4e", 0.414, 0.2081, 0.6127], ["O", "4e", 0.0298, 0.2141, 0.5083], ["O", "4e", 0.1733, 0.5552, 0.7498], ["O", "4e", 0.176, 0.5544, 0.3444]], "relaxed_in": "r²SCAN+rVV10", "starting_structure": "a calculated one from the Materials Project"}, "values": {"mean_charges_e": {"In": 1.93, "Te": 2.41, "Br": -0.59, "O": -1.25}, "mean_basin_volumes_Å3": {"In": 12.3, "Te": 17.5, "Br": 33.2, "O": 13.5}}, "ground_state": {"method": "r²SCAN+rVV10", "program": "our DFT code", "energy_above_hull_meV_per_atom": 0, "magnetic_order": "none"}, "run_times": {"this_property": ["Our DFT code, r²SCAN+rVV10 single point with Bader charges (24 atoms, 90 k-points): 19 s on 16 vCPUs (AMD EPYC)."]}}